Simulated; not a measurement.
{"formula": "Cu3NbSe4", "space_group": "P-43m", "property": "phonon spectrum", "method": {"name": "harmonic phonons by finite displacements in r²SCAN", "program": "The DFT code for the forces and phonopy 4.13 for the interpolation, with our own scripts for the force constants and sums", "known_error": "In our tests of r²SCAN on insulators without moments, the highest optical frequency at Γ, without any longitudinal shift, was typically 1.3% from the measured one (91 crystals) and the entropy at 298 K 1.2% (62), with nine in ten within about 6 and 4%, but one soft polar mode was 30% too low."}, "notes": ["The force constants are from frozen waves at 5 distinct wavevectors, on a superlattice that is at least 16 Å across.", "The LO–TO splitting is from Born charges and ε∞ found by perturbation theory with r²SCAN.", "The optical frequencies at Γ are without the shift of the longitudinal modes.", "The sums over the modes are given whether or not the crystal survives to each temperature, and leave out anharmonicity and thermal expansion.", "An instability between the calculated wavevectors could be missed, as could a weak one to a uniform strain.", "The Debye temperature is that of a Debye spectrum with the same mean frequency, and can lie far from the usual one, which rests on the sound waves.", "The dispersion's lines are in the reciprocal axes of the conventional cell, and run from Γ up to the wave that doubles the primitive cell. A point with * is interpolated, which is least sure for the lowest branches, and can make a real mode imaginary. At ζ = 0 the longitudinal modes have their shift for that direction.", "The remaining notes are on the crystal's structure and ground state.", "r²SCAN puts Cu's and Ag's filled d levels too high, so such a compound's gap is typically 0.6 to 1.1 eV too narrow, and can close."], "structure": {"cell": {"a": 5.663}, "sites": [["Cu", "3c", 0, 0.5, 0.5], ["Nb", "1b", 0.5, 0.5, 0.5], ["Se", "4e", 0.2505, 0.2505, 0.2505]], "relaxed_in": "r²SCAN", "starting_structure": "a calculated one from the Materials Project"}, "values": {"has_imaginary_modes": false, "highest_frequency_cm-1": 322, "optical_frequencies_at_gamma_cm-1": [77, 77, 77, 134, 134, 134, 143, 143, 143, 169, 169, 170, 170, 170, 184, 184, 184, 242, 316, 316, 316], "highest_longitudinal_frequency_at_gamma_cm-1": 320, "frequencies_at_zone_boundary_cm-1": {"M": [39, 62, 70, 70, 84, 84, 113, 133, 139, 141, 141, 149, 172, 172, 172, 176, 176, 177, 182, 187, 246, 318, 318, 319], "X": [40, 40, 68, 68, 77, 82, 130, 133, 133, 142, 142, 142, 163, 172, 172, 174, 174, 183, 183, 184, 244, 316, 316, 317], "R": [43, 43, 43, 89, 89, 89, 110, 110, 147, 147, 147, 164, 173, 173, 173, 176, 176, 176, 185, 185, 249, 322, 322, 322]}, "dispersion_cm-1": {"(ζ, 0, 0)": {"ζ = 0": [0, 0, 0, 77, 77, 77, 134, 134, 134, 143, 143, 143, 169, 169, 170, 170, 170, 184, 184, 185, 242, 316, 316, 320], "ζ = 1/8*": [14, 14, 28, 76, 76, 77, 134, 134, 135, 142, 143, 143, 167, 170, 170, 170, 171, 184, 184, 185, 242, 316, 316, 320], "ζ = 1/4*": [27, 27, 52, 73, 73, 79, 133, 133, 135, 140, 143, 143, 165, 170, 170, 171, 173, 184, 184, 184, 243, 316, 316, 319], "ζ = 3/8*": [36, 36, 70, 70, 70, 81, 132, 133, 133, 141, 142, 142, 164, 172, 172, 173, 174, 183, 183, 184, 244, 316, 316, 318], "ζ = 1/2": [40, 40, 68, 68, 77, 82, 130, 133, 133, 142, 142, 142, 163, 172, 172, 174, 174, 183, 183, 184, 244, 316, 316, 317]}, "(ζ, ζ, 0)": {"ζ = 0": [0, 0, 0, 77, 77, 77, 134, 134, 134, 143, 143, 143, 169, 169, 170, 170, 170, 184, 184, 185, 242, 316, 316, 320], "ζ = 1/8*": [20, 25, 36, 75, 76, 77, 134, 134, 134, 140, 143, 144, 167, 169, 170, 171, 172, 184, 184, 184, 243, 316, 316, 320], "ζ = 1/4*": [39, 44, 62, 70, 74, 78, 128, 133, 136, 139, 143, 145, 167, 170, 172, 173, 174, 182, 183, 185, 244, 316, 317, 319], "ζ = 3/8*": [45, 54, 69, 72, 78, 81, 118, 133, 138, 140, 142, 147, 170, 171, 173, 175, 175, 179, 182, 186, 245, 317, 317, 319], "ζ = 1/2": [39, 62, 70, 70, 84, 84, 113, 133, 139, 141, 141, 149, 172, 172, 172, 176, 176, 177, 182, 187, 246, 318, 318, 319]}, "(ζ, ζ, ζ)": {"ζ = 0": [0, 0, 0, 77, 77, 77, 134, 134, 134, 143, 143, 143, 169, 169, 170, 170, 170, 184, 184, 185, 242, 316, 316, 320], "ζ = 1/8*": [28, 28, 42, 73, 77, 77, 134, 134, 135, 140, 140, 146, 168, 168, 170, 172, 172, 183, 184, 184, 243, 316, 316, 320], "ζ = 1/4": [47, 47, 64, 73, 77, 77, 126, 126, 138, 141, 141, 151, 169, 169, 173, 174, 174, 181, 185, 185, 245, 317, 317, 321], "ζ = 3/8*": [48, 48, 50, 84, 84, 86, 115, 115, 144, 145, 145, 158, 172, 172, 175, 175, 175, 177, 185, 185, 248, 320, 320, 322], "ζ = 1/2": [43, 43, 43, 89, 89, 89, 110, 110, 147, 147, 147, 164, 173, 173, 173, 176, 176, 176, 185, 185, 249, 322, 322, 322]}}, "density_of_states": {"bin_width_cm-1": 20, "percent_of_modes": [0, 2, 8, 11, 4, 2, 11, 12, 23, 11, 0, 0, 4, 0, 0, 11, 2]}, "mean_frequency_cm-1": 159, "mean_frequency_by_element_cm-1": {"Cu": 132, "Nb": 231, "Se": 161}, "debye_temperature_of_the_mean_frequency_K": 305, "widest_gap_cm-1": 66, "branch_groups": [{"branches": 6, "range_cm-1": [0, 89], "kinetic_energy_percent": {"Cu": 46, "Se": 46}}, {"branches": 14, "range_cm-1": [110, 187], "kinetic_energy_percent": {"Se": 51, "Cu": 43}}, {"branches": 1, "range_cm-1": [242, 249], "kinetic_energy_percent": {"Se": 94}}, {"branches": 3, "range_cm-1": [315, 322], "kinetic_energy_percent": {"Nb": 57, "Se": 39}}], "zero_point_energy_meV_per_atom": 29.5, "vibrational_free_energy_meV_per_atom": {"50 K": 29, "100 K": 24, "200 K": 3, "298 K": -29, "600 K": -170, "1000 K": -416}, "vibrational_entropy_J_per_K_mol_atoms": {"50 K": 4.5, "100 K": 13.0, "200 K": 26.6, "298 K": 35.7, "600 K": 52.6, "1000 K": 65.2}, "isochoric_heat_capacity_J_per_K_mol_atoms": {"50 K": 8.1, "100 K": 16.4, "200 K": 22.0, "298 K": 23.5, "600 K": 24.6, "1000 K": 24.8}, "isochoric_specific_heat_at_298_K_J_per_g_K": 0.314, "mean_on_site_force_constant_N_per_m": {"Cu": 76, "Nb": 351, "Se": 146}, "rms_displacement_along_one_axis_at_298_K_Å": {"Cu": 0.119, "Nb": 0.08, "Se": 0.1}, "rms_displacement_along_one_axis_at_0_K_Å": {"Cu": 0.05, "Nb": 0.034, "Se": 0.042}}, "ground_state": {"method": "r²SCAN", "program": "dft", "energy_above_hull_meV_per_atom": 0, "magnetic_order": "none"}, "notes_on_the_results": {"notes": ["The zone's boundary is listed only where a wave doubles the cell. The softest mode there has 51% of its kinetic energy on Se and 49% on Cu. Cu moves furthest."]}, "run_times": {"this_property": ["r²SCAN single point, 5 runs (8 atoms, 128 k-points): 10 to 28 s each on 4 vCPUs (AMD EPYC), summing to 1.8 min.", "r²SCAN single point, 17 runs: from 14 s (16 atoms, 64 k-points) to 43 s (32 atoms, 32 k-points) on 16 vCPUs, summing to 7.0 min.", "r²SCAN DFPT permittivity and Born charges with their ground state (8 atoms, 5×5×5 k-mesh, further k-points of its own for the field's response): 22 s on 4 vCPUs (AMD EPYC).", "phonopy, phonon spectrum and thermal properties from given force constants (8 atoms): 2 s on 4 vCPUs (AMD EPYC).", "phonopy, phonon density of states from given force constants (8 atoms): 3 s on 4 vCPUs (AMD EPYC).", "phonopy, phonon dispersion from given force constants (8 atoms): 2 s on 4 vCPUs (AMD EPYC).", "Together these used 2.0 vCPU-hours."]}}